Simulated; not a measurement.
{"formula": "V4W5Mo", "space_group": "C2/m", "property": "orbital make-up of the electronic states", "method": {"name": "r²SCAN, with Löwdin's projections of the states", "program": "our DFT code", "known_error": "In our tests on 61 crystals, our DFT code and VASP agreed within 0.05 eV on a centre and 1 point on a share nine times in ten, but another choice of orbitals often changes a share by 10 to 60% of itself, and typically moves a centre by 0.1 eV, or by 0.3 for an early metal's d and 0.7 for a metal's p."}, "notes": ["Our DFT code projects the states on free atoms' orbitals, made orthogonal by Löwdin's method, and our own script averages over energy, so counts and shares are approximate.", "A shell's centre is the mean energy of the middle 80% of its filled states, over all its element's atoms, and its marks are the means around their 10% and 90% points. Its count includes its share of the bonds, so a formally empty shell has one too.", "Energies are from the Fermi level, and states are counted down to −17 eV. A shell may have gaps between its marks, so its centre is a mean and needn't be a level. Weight in a distant band can pull a mark far out, and the centre too.", "Densities of states are of both spins, and are converged to about 5%, except beside narrow peaks and in dips. Those at the Fermi level are averaged over about 0.1 eV, so beside a steep edge they take in its tail.", "The rest of the states lies in shells that aren't named, such as most elements' outer s, or in no orbital, as between the atoms. Most metals' empty p shells aren't projected on, so their neighbours' counts and shares take in part of that weight.", "These states are calculated without spin–orbit coupling, which would split W 5d."], "values": {"filled_shells": {"V 3d": {"electrons_per_atom": 3.9, "centre_eV": -1.52, "lower_mark_eV": -3.7, "upper_mark_eV": -0.3}, "W 5d": {"electrons_per_atom": 5.0, "centre_eV": -2.53, "lower_mark_eV": -4.5, "upper_mark_eV": -0.8}, "Mo 4d": {"electrons_per_atom": 5.3, "centre_eV": -2.44, "lower_mark_eV": -4.4, "upper_mark_eV": -0.7}}, "states_at_the_fermi_level_per_eV_per_atom": 0.63, "mean_states_per_eV_per_atom_in_ranges_from_the_fermi_level": {"−1.5 to 0 eV": 1.22, "−0.3 to 0 eV": 0.9, "0 to 0.3 eV": 0.49, "0 to 1.5 eV": 0.55}, "shares_at_the_fermi_level_percent": {"V 3d": 51, "W 5d": 26, "Mo 4d": 6, "the rest": 18}, "states_at_the_fermi_level_per_eV_per_atom_of_its_element": {"V 3d": 0.8, "W 5d": 0.32, "Mo 4d": 0.35}}, "structure": {"cell": {"a": 12.698, "b": 4.42, "c": 5.323, "beta": 97.38}, "sites": [["V", "4i", 0.2014, 0, 0.9017], ["V", "4i", 0.4002, 0, 0.3003], ["W", "2a", 0, 0, 0], ["W", "4i", 0.2011, 0, 0.3997], ["W", "4i", 0.3988, 0, 0.8035], ["Mo", "2c", 0, 0, 0.5]], "relaxed_in": "r²SCAN", "starting_structure": "a calculated one from the Alexandria database"}, "ground_state": {"method": "r²SCAN", "program": "our DFT code", "energy_above_hull_meV_per_atom": 18, "magnetic_order": "none"}, "notes_on_the_results": {"notes": ["Within 1.5 eV of the Fermi level the density of states, per eV and atom and averaged over about 0.1 eV, is highest (1.38) at −0.90 eV. It stays above half of that from −2.78 to −0.03 eV, which reaches beyond those 1.5 eV. Within 1.5 eV of the Fermi level it is lowest (0.38) at +0.35 eV."]}, "run_times": {"this_property": ["Our DFT code, r²SCAN single point with density of states (10 atoms, 567 k-points, 3,328-point k-mesh for the density of states): 60 s on 16 vCPUs (AMD EPYC)."]}}